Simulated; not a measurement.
{"formula": "ZrNi2", "space_group": "Cmcm", "property": "Bader charges", "method": {"name": "r²SCAN, with Bader's analysis of the density", "program": "our DFT code", "known_error": "In our tests on over 100 crystals, our DFT code's and VASP's mean charges of an element differed by 0.01 e in the median, and by about 0.3 e at most, in perchlorates, where our DFT code's match a calculation with all the electrons."}, "notes": ["Sites are numbered by element in the order of the structure's list, and are given only where an element's atoms differ by 0.05 e or more.", "A Bader charge is not an oxidation state: in a salt it's usually smaller, and in an alloy it also counts how the atoms share the space.", "Our own script averages the atoms' charges, and gives any maximum of the density on a bond between two like atoms of a non-metal or metalloid to those atoms.", "Electrons between the atoms, as in an electride, count as an atom's unless the density has a maximum there."], "structure": {"cell": {"a": 3.883, "b": 8.765, "c": 4.993}, "sites": [["Zr", "4c", 0, 0.3024, 0.25], ["Ni", "4a", 0, 0, 0], ["Ni", "4c", 0, 0.5957, 0.25]], "relaxed_in": "r²SCAN", "starting_structure": "a calculated one from the Alexandria database"}, "values": {"mean_charges_e": {"Zr": 1.55, "Ni": -0.78}, "charges_of_unlike_sites_e": {"Ni1": -0.57, "Ni2": -0.98}, "mean_basin_volumes_Å3": {"Zr": 13.6, "Ni": 14.4}}, "ground_state": {"method": "r²SCAN", "program": "our DFT code", "energy_above_hull_meV_per_atom": 17, "magnetic_order": "none"}, "run_times": {"this_property": ["Our DFT code, r²SCAN single point with Bader charges (6 atoms, 1,120 k-points): 62 s on 4 vCPUs (Intel Xeon)."]}}